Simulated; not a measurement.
{"step": "H2* → 2 H*", "face": "β-Mo₂N(001)", "about": "Part of a network of reactions for the thermal atomic layer deposition of Mo2N on itself. The slab was cut from the crystal at rev-vdW-DF2's lattice (a = 4.244, c = 7.987 Å), and is 10.3 Å thick, with its lowest 67% of atoms held and Mo and N outermost. In rev-vdW-DF2 it had the lowest surface energy of 12 endings with the film's own formula, of 8 low-index faces that aren't polar, each in its smallest cell. In rev-vdW-DF2's tests of this slab with Cl, CO and an adatom, a finer k-mesh than the energies' moved an energy of adsorption by up to 0.03 eV (1.3%), a wider cell (where the site was the same) by 0.01 eV (0.4%), and more held layers by 0.01 eV (0.6%), where the percentages are of those energies' mean size. In rev-vdW-DF2 3.5% of the bulk crystal's phonon modes are imaginary, down to 125i cm⁻¹, so it may distort, though this slab didn't. By that functional's static energies this ending would take up more N wherever the film is stable, so a lone fragment here binds to a face that would probably be partly covered. Vibrations are taken on a rigid slab, so by the reduced mass the stretch of a bond to one of its N, other than H's, can be a quarter or more too low. The film is taken to be this form of the crystal, though it may grow in another, or be amorphous.", "method": "Plane-wave PAW DFT in our DFT code. rev-vdW-DF2 made the structures and vibrations, from starts that learned potentials proposed, and r²SCAN+rVV10, optB88-vdW and RPBE are single points on those structures. optB88-vdW is close kin to rev-vdW-DF2, so their agreement shows little, and RPBE has no dispersion, so it binds large fragments too weakly. A star marks what is adsorbed. Each fragment is alone in its cell on a clean face, where a film that grows is crowded and rough. Energies are electronic, with no zero-point energy unless they say so. The slab is Mo72N36, with its lowest 72 atoms held, in a cell of 1.08 nm² by 25 Å, with a dipole correction. Its k-mesh is 2×2 shifted for structures and 3×3 shifted for energies, which are extrapolated from a Gaussian smearing of 0.2 eV. Each energy had a search for lower electronic states. rev-vdW-DF2's also tested for a magnet, and the other methods have spin only where it found one. Wavenumbers are with the slab held still, so by the reduced mass the stretch of a bond to one of its atoms is too low, by up to about half where that atom is much the lighter. Reactants and products are each at their lowest found, and apart, from runs that aren't among those timed here. For a metal complex that any cycle doses, a whole silane, H2, O2, O3 and N2O, that is only among the forms in which it lands from the gas. Free molecules and solids were relaxed in rev-vdW-DF2 too, in cells and meshes of their own, and each method has one cutoff for them and the slab. Atoms count as bonded within 1.22 times the sum of their covalent radii plus 0.1 Å, and hollows of different stacking aren't told apart.", "search": "The learned potential PET-MAD began 18 scans and 40 guesses with the bonds half made, and refined the lowest, which it also tried at 24 other places. Another learned potential climbed from 32 copies of the lowest tops. DFT tried 2 of the lowest paths, and a lower one may exist. Moves between sites and conformers are taken to be faster than the step. One calculator jumped between all these structures, which is the likely cause of any warning on its trajectory's energy.", "known_errors": ["Against 15 barriers of small molecules on Ru, Rh, Ir and NiAl, derived from measurements (three are those of functionals that match molecular beams, one of them RPBE), the mean absolute error was 0.41 eV (46% of the mean size) in rev-vdW-DF2, 0.50 (55%) in r²SCAN+rVV10, 0.35 (39%) in optB88-vdW and 0.16 (18%) in RPBE. On average rev-vdW-DF2 put the 7 from the gas 0.56 eV (77%) too low, the 5 splittings on the surface 0.29 eV (31%) too low and the 3 recombinations 0.28 eV (22%) too high. In rev-vdW-DF2, 29 differences between them of over 0.2 eV (0.87 on average) were 58% off, and 86% had the right sign. So rev-vdW-DF2 missed our pass mark (0.2 eV and 25%, with differences under 50% off and 85% right in sign). RPBE met it. Trends between faces are barely tested. No measured case had a halogen, a precursor or a large ligand, or was on Mo or a silicide.", "A random 162 steps were searched again on PET-MAD alone, about three times as hard and from another seed. In rev-vdW-DF2 its top was over 0.1 eV lower (about 14% of a typical barrier) in 24, and that much higher in 11. Only 10 of the lower ones were converged saddles that lead to the products, and those were at most 0.5 eV lower.", "As a test of the program alone, VASP made r²SCAN+rVV10 single points on the same structures for 1099 steps of smaller fragments without spin. Its barriers differed from our DFT code's by a mean 0.004 eV (0.6% of their mean size), and by at most 0.03."], "outcome": "The top is a saddle that was converged on DFT's forces, with a negative curvature along its mode. DFT relaxations from its two sides gave the structures before and after it. Those could stop at 0.05 eV/Å, so either may be a shelf and no true minimum.", "top_above_the_reactants_eV": {"rev-vdW-DF2": 0.18, "r²SCAN+rVV10": 0.15, "optB88-vdW": 0.19, "RPBE": 0.17, "range": "0.04 eV, 23% of their mean size (0.04 eV without RPBE)"}, "top_above_the_free_molecule_eV": {"rev-vdW-DF2": -0.39, "r²SCAN+rVV10": -0.54, "optB88-vdW": -0.36, "RPBE": -0.16, "range": "0.38 eV, 105% of their mean size (0.18 eV without RPBE)", "signs": "agree"}, "reaction_energy_eV": {"rev-vdW-DF2": -0.37, "r²SCAN+rVV10": -0.29, "optB88-vdW": -0.26, "RPBE": -0.26, "range": "0.11 eV, 37% of their mean size (0.11 eV without RPBE)", "signs": "agree"}, "rates": {"about": "By transition-state theory, at kT/h over the highest in free energy of the top and the two sides, with no tunnelling, diffusion or count of equivalent paths. Where two fragments meet, a constant is per site, and is to be multiplied by both coverages. The adsorbate's atoms vibrate harmonically on a rigid slab, with imaginary modes and those under 50 cm⁻¹ raised to that, which understates the entropy of what is loosely bound.", "°C": [200, 300, 400], "forward": {"rev-vdW-DF2_zero_point_change_to_the_top_eV": -0.11, "rev-vdW-DF2_prefactor_over_the_top_at_300_°C_per_s": "1.2e+13", "log10_rate_constant_per_s": {"rev-vdW-DF2": [12.2, 12.4, 12.6], "r²SCAN+rVV10": [12.5, 12.7, 12.8], "optB88-vdW": [12.2, 12.4, 12.5], "RPBE": [12.4, 12.6, 12.7], "range": [0.3, 0.3, 0.3], "range_without_RPBE": [0.3, 0.3, 0.3]}}, "backward": {"rev-vdW-DF2_zero_point_change_to_the_top_eV": 0.05, "rev-vdW-DF2_prefactor_over_the_top_at_300_°C_per_s": "1.3e+13", "log10_rate_constant_per_s": {"rev-vdW-DF2": [6.6, 7.8, 8.6], "r²SCAN+rVV10": [7.8, 8.7, 9.4], "optB88-vdW": [7.8, 8.8, 9.4], "RPBE": [8.0, 8.9, 9.6], "range": [1.4, 1.1, 1.0], "range_without_RPBE": [1.2, 1.0, 0.8]}}, "from_the_gas": {"about": "Of an ideal gas that is trapped at every collision, and then either leaves or takes this step, on 15 sites a nm².", "collisions_per_site_and_s_at_10_Pa": [57000.0, 52000.0, 48000.0], "log10_chance_per_collision": {"rev-vdW-DF2": [0.0, 0.0, 0.0], "r²SCAN+rVV10": [0.0, 0.0, 0.0], "optB88-vdW": [0.0, 0.0, 0.0], "RPBE": [-0.3, -0.4, -0.5], "range": [0.3, 0.4, 0.5], "range_without_RPBE": [0.0, 0.0, 0.0]}}}, "in_rev-vdW-DF2": {"apart": {"H2*": "H to 1 Mo (×2)", "H*": "H to 4 Mo"}, "along_the_path": {"before": {"eV_against_the_top_on_the_structures_mesh": -0.19, "parting_H1–H2_Å": 0.85, "bonded": "H to 1 Mo (×2)"}, "top": {"eV_against_the_top_on_the_structures_mesh": 0.0, "parting_H1–H2_Å": 1.35, "bonded": "H to 1 Mo (×2)"}, "after": {"eV_against_the_top_on_the_structures_mesh": -0.57, "parting_H1–H2_Å": 4.2, "bonded": "H to 5 Mo (×2)"}}, "at_the_top": {"bonds_to_the_slab_Å": {"H1–Mo(s)": [1.76], "H2–Mo(s)": [1.76]}, "bader_charge_e": -0.44, "bader_charges_e": {"H1": -0.22, "H2": -0.22}, "work_function_eV": {"clean": 4.15, "with_it": 4.21}, "d_band_centre_of_the_bonded_atoms_when_clean_eV": -0.35, "largest_move_of_a_slab_atom_Å": 0.1, "wavenumbers_cm-1": "765i 237 438 686 1645 1769", "structure_Å": "H1 0.00 0.00 1.47; H2 -0.95 0.96 1.44; Mo(s) -0.45 0.46 -0.17"}}, "run_times": ["a search for a fragment's poses with the learned potential PET-MAD (110 atoms): 193 s on 16 vCPUs (Intel Xeon).", "a search for a step's saddles with the learned potential PET-MAD (110 atoms): 675 s on 16 vCPUs (AMD EPYC).", "rev-vdW-DF2 search for a saddle and its ends in our DFT code, with the learned potential PET-MAD choosing the steps (110 atoms): 1,835 s on 16 vCPUs (Intel Xeon).", "rev-vdW-DF2 relaxation of a slab in our DFT code (108 atoms): 56 s on 16 vCPUs (AMD EPYC).", "rev-vdW-DF2 single point on a slab in our DFT code, with a search for lower electronic states, 3 runs (108 to 110 atoms): 35 to 522 s each on 16 vCPUs (AMD EPYC, Intel Xeon).", "r²SCAN+rVV10 single point on a slab in our DFT code, with a search for lower electronic states, 2 runs (108 to 110 atoms): 299 to 332 s each on 16 vCPUs (Intel Xeon).", "optB88-vdW single point on a slab in our DFT code, with a search for lower electronic states, 2 runs (108 to 110 atoms): 92 to 247 s each on 16 vCPUs (Intel Xeon).", "RPBE single point on a slab in our DFT code, with a search for lower electronic states, 2 runs (108 to 110 atoms): 62 to 180 s each on 16 vCPUs (AMD EPYC, Intel Xeon).", "searches for saddles and their ends with a learned potential, and not DFT (110 atoms): 19 s on one shared H100.", "rev-vdW-DF2 force constants of an adsorbate by finite differences in our DFT code (110 atoms): 334 s on 16 vCPUs (Intel Xeon)."]}